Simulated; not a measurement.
{"formula": "YZnAsO", "space_group": "P4/nmm", "property": "point defect", "of": {"defect": "F on O's site"}, "method": {"name": "HSE06 supercell at one k-point, with the atoms held where r²SCAN left them after a search in PBEsol, and corrected for its size", "program": "VASP 6.6.1, with our DFT code for the band gap and the permittivities, and pydefect 0.10.1 for the correction", "known_error": "Twenty donors' levels were 0.13 eV from measured ones on average, but the eight deeper than 0.1 eV were 0.3 off and the worst 1.2."}, "notes": ["Charges from +1 to −1 were calculated, in a supercell of 64 atoms whose images lie 11.1 Å apart. There, at one mean-value k-point, away from Γ, VASP relaxed eleven defect structures with PBEsol, and then, with r²SCAN, the best at each charge that the defect held. A relaxation stops, often at its first step in the second functional, once it is predicted to gain under 4 meV more in the first or 8 meV in the second, and that gain is counted. One that runs out of steps may have up to 50 meV left. The size correction (after Kumagai and Oba) uses a static permittivity of 18 to 29 by axis.", "Only the nearest neighbours are listed, so longer bonds may be left out.", "A shallow level's depth isn't the hybrid's own, since the model takes its mass and permittivity from the study in r²SCAN.", "The remaining notes are on the crystal's structure and ground state.", "The gap in r²SCAN is typically 20 to 30% too narrow, by our tests."], "structure": {"origin_choice": 2, "cell": {"a": 3.938, "c": 8.88}, "sites": [["Y", "2c", 0.25, 0.25, 0.3783], ["Zn", "2a", 0.75, 0.25, 0], ["As", "2c", 0.25, 0.25, 0.8197], ["O", "2b", 0.75, 0.25, 0.5]], "relaxed_in": "r²SCAN", "starting_structure": "a calculated one from the Materials Project"}, "values": {"host_band_gap_eV": 1.79, "stable_charges": [1, 0], "transition_levels": [{"charges": "+1/0", "above_valence_band_eV": 1.79, "below_conduction_band_eV": 0.0, "kind": "shallow donor"}]}, "ground_state": {"method": "r²SCAN", "program": "our DFT code", "energy_above_hull_meV_per_atom": 0, "magnetic_order": "none"}, "notes_on_the_results": {"notes": ["VASP then ran HSE06 on two of the defect's structures and on the perfect cell, with the atoms held. Those are the states that were stable in r²SCAN or might become so, and the hybrid hasn't tested any other charge. The valence-band top is the perfect cell's highest level, moved by r²SCAN's step from its k-point to the true top, and the gap of 1.8 eV is HSE06's by our DFT code.", "As the Fermi level rises through the gap, the defect's charge goes from +1 to 0. (+1/0) is shallow: no deeper state of its electron was found, and a hydrogen-like model with a calculated band mass of 0.39 free-electron masses binds it by under 0.01 eV. No negative state was found to be stable in the gap (though the crossing (+1/−1) lies only 0.03 eV inside the conduction band).", "Counting from the valence-band top, the study from r²SCAN's energies, in the same gap, has (+1/−1) at 1.78 eV.", "At a charge of +1, it has 4 Y at 2.38 Å and 4 O at 2.74 Å, where O had 4 Y at 2.25 Å and 4 O at 2.78 Å.", "At a charge of −1 the extra electrons spread widely from each of the search's usual starting structures that settled in PBEsol, whose conduction band lies too low. So four distorted starting structures were relaxed again at a k-point where that band lies 0.26 eV higher. The lowest structure that kept those electrons localised was relaxed in r²SCAN at the usual k-point, and kept them there too."]}, "run_times": {"this_property": ["Our DFT code, r²SCAN single point (8 atoms, 64 k-points): 6 s on 4 vCPUs (AMD EPYC).", "Our DFT code, HSE06 single point with band energies (8 atoms, 64 k-points, bands at 1 k-point): 26 s on 16 vCPUs (AMD EPYC).", "Our DFT code, r²SCAN single point with band energies (8 atoms, 128 k-points, bands at 4 k-points): 5 s on 4 vCPUs (AMD EPYC).", "Our DFT code, r²SCAN DFPT Γ-point phonons, permittivity and Born charges with their ground state (8 atoms, 100 k-points, 500-point k-mesh for the density and further k-points of its own for the field's response): 59 s on 16 vCPUs (AMD EPYC).", "pydefect, finite-size charge corrections, 13 runs: 2 to 4 s each on 4 vCPUs, summing to 32 s.", "Its runs, timed or not, include those on the perfect crystal, and the semilocal search for the defect's structures."]}}